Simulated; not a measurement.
{"material": "amorphous SiO₂/largely crystalline HfO₂ with an oxide layer of 50% Lu and 50% Ti", "family": "dipole layers between amorphous silica and largely crystalline hafnia", "design": {"dopant": "Lu", "codopant": "Ti", "share": 50}, "added_cations_1e14_per_cm2": {"Lu": 3.63, "Ti": 3.63}, "method": "Learned potentials made this structure. NEP89 quenched the two films, and PET-MAD relaxed them, and then, with every mass set to 25 u, melted the middle of the stack at 5000 K, held it at 3200 K for 4.5 ps, cooled it to 1400 K in 9 ps and then to 100 K, and relaxed it. r²SCAN at 500 eV (PAW, Γ point, dipole correction) then relaxed it for up to 12 steps, towards 0.12 eV/Å. Atoms tagged 0 stayed where the potentials put them, and those tagged 2 moved as one body. The undoped stacks' and crystalline oxides' values were calculated beforehand in the DFT code, with the same PAW files. A threshold shift is the vacuum step of a blank, which is the same stack with a layer of HfO₂, less this stack's.", "check_against_measurements": "This method missed its check: for six elements, differences between mean shifts were 0.32 V off, where 0.25 was allowed and predicting no change gives 0.44. That supports a large change's direction, and not its size. The other quantities are unchecked. No measured shift was compared for Lu. Measured with Ti alone, in other stacks: about +0.25 V for 1 nm of its oxide (Maeng et al., Applied Physics Letters 96, 082905, 2010).", "limits": "There is no silicon channel, gate metal or fixed charge, and the layer was put at the interface by hand. The potentials have no explicit long-range electrostatics. PET-MAD's energies favour large dipoles more than r²SCAN's do, so it probably exaggerates differences between layers. The slab's free faces can set its gap. The melt's height is fixed by an assumed volume for each oxide, which the added thickness mostly repeats.", "note": "This is one small glass. Its step scatters from glass to glass by 0.6 to 1.2 V, depending on the layer, so only the mean of many is a prediction. A state's shares are as the DFT code divides it among the atoms, and another division would give other shares.", "zero_of_the_shifts": "The blank only adds HfO₂ to HfO₂, which should shift nothing, yet its vacuum step lies 0.26 ± 0.05 V from that of the stack with no layer, for an unknown cause. So the zero of these shifts is unsure by about that much, and those from the blank were mostly more negative than the measured ones. This layer's mean shift is negative from the blank and positive from the stack with no layer, so the calculation doesn't show which way it moves a threshold.", "threshold_shift_of_all_cells_V": {"mean": -0.128, "standard_error": 0.069, "cells": 127, "mean_from_the_stack_with_no_layer": 0.135}, "r2SCAN": {"vacuum_step_hafnia_less_silica_eV": -1.54, "slab_gap_eV": 3.576, "highest_filled_state_shares": {"Si": 0.03, "O": 0.87, "Hf": 0.01, "Lu": 0.09, "Ti": 0.01}, "lowest_empty_state_shares": {"Si": 0.01, "O": 0.2, "Hf": 0.01, "Lu": 0.01, "Ti": 0.77}, "threshold_shift_V": 0.031, "largest_force_left_eV_per_angstrom": 0.058, "dopants": {"Lu": {"effective_coordination_number": 5.27, "oxygen_bond_angstrom": 2.188, "share_of_its_oxygens_on_Si": 0.33, "share_of_its_oxygens_on_Hf": 0.56}, "Ti": {"effective_coordination_number": 4.25, "oxygen_bond_angstrom": 1.871, "share_of_its_oxygens_on_Si": 0.53, "share_of_its_oxygens_on_Hf": 0.37}}, "Si_O_Si_bridges": 42, "oxygens_on_one_Si": 12, "O_O_bonds": 0}, "structure_from_the_learned_potentials": {"cell_angstrom": [10.5, 10.5, 29.0], "elements": "Si O O O O O O Si O Si O O Si O Si Si O O O O O O O Si O Si Si Si O Si O O Si O Si O O O Si Si O O O O O O Si Si O O O O O O Si Si O O O O O Si Si O O O O Si O Si O Si O Hf Hf O Hf Hf Hf O O Hf Hf O O Hf Hf O Hf O O O O O O O Hf O Hf Hf O O O Hf O O O O O O Hf O O Hf O O O Hf O O O Hf O O O Hf O Hf O O O O O O O Hf Hf O Hf Hf O O O O Lu O O Lu O Ti O Lu Ti O Ti O Ti O O O Lu O O O O O", "tags": "0001010101010001011001101010100111000001011010011110001100101100101111101222212122212212112121222111122122112211111112222221122111212121122121111111111111111111111111", "positions_angstrom": [[4.192, 7.309, 6.313], [10.113, 2.678, 6.989], [5.676, 0.878, 5.191], [4.178, 4.77, 12.247], [7.445, 2.252, 6.696], [6.089, 9.891, 18.216], [2.158, 2.069, 6.467], [5.826, 9.626, 11.429], [2.629, 6.923, 6.085], [0.375, 2.734, 12.019], [1.363, 6.406, 8.413], [2.322, 5.895, 10.749], [7.486, 5.762, 8.647], [6.693, 7.176, 8.534], [5.198, 10.013, 6.01], [8.326, 0.247, 9.876], [8.448, 8.192, 6.446], [7.744, 5.008, 10.049], [4.559, 0.014, 12.012], [10.499, 6.681, 6.046], [5.989, 3.708, 5.323], [3.619, 3.466, 10.153], [0.39, 7.919, 10.269], [3.377, 1.341, 7.263], [0.936, 9.241, 12.376], [1.363, 6.176, 6.786], [9.345, 0.928, 14.083], [5.959, 2.256, 6.073], [2.823, 10.462, 14.207], [1.162, 3.162, 7.149], [6.44, 9.789, 7.031], [8.668, 5.299, 12.414], [0.998, 6.451, 9.961], [9.509, 10.221, 10.878], [8.837, 1.728, 7.294], [5.156, 6.067, 5.953], [8.263, 9.516, 8.849], [6.666, 4.734, 7.693], [5.213, 7.354, 9.151], [9.003, 6.616, 13.279], [4.788, 8.552, 5.407], [3.919, 2.224, 13.301], [4.763, 5.948, 9.882], [4.737, 2.256, 7.173], [6.372, 8.899, 12.804], [1.644, 3.34, 8.705], [6.424, 5.077, 6.099], [4.131, 0.615, 13.47], [2.723, 4.341, 18.113], [0.972, 3.973, 12.908], [9.542, 3.189, 11.173], [8.926, 6.031, 7.964], [8.643, 1.626, 8.901], [3.774, 10.405, 6.679], [4.28, 3.792, 13.55], [9.054, 4.714, 10.959], [4.245, 7.67, 7.91], [7.83, 5.786, 5.598], [5.304, 8.545, 10.291], [1.404, 4.589, 6.462], [10.352, 6.426, 14.185], [10.236, 8.855, 11.438], [8.938, 6.659, 6.453], [8.978, 0.225, 6.681], [6.907, 0.174, 10.715], [2.813, 1.052, 8.76], [10.321, 5.439, 10.331], [2.444, 2.4, 9.728], [1.511, 2.088, 11.023], [3.706, 5.014, 10.718], [9.143, 7.919, 12.319], [8.029, 9.513, 7.239], [7.95, 1.9, 19.937], [9.639, 1.68, 23.382], [4.391, 9.514, 22.281], [0.892, 8.075, 23.806], [6.14, 1.678, 23.383], [0.88, 3.268, 18.047], [9.639, 6.93, 23.381], [7.948, 9.828, 20.001], [2.641, 8.397, 21.989], [7.889, 9.516, 22.285], [2.64, 6.926, 23.378], [4.307, 4.554, 20.183], [0.887, 5.634, 23.748], [0.89, 4.263, 22.28], [9.66, 5.971, 19.69], [7.885, 5.636, 23.755], [2.788, 0.748, 19.733], [0.766, 9.807, 20.1], [7.891, 2.829, 23.808], [7.893, 0.43, 13.62], [6.14, 3.149, 21.993], [1.173, 9.453, 16.479], [7.891, 8.078, 23.809], [4.389, 8.075, 23.807], [7.888, 4.266, 22.283], [3.412, 1.663, 17.909], [7.758, 8.652, 18.124], [6.229, 0.739, 19.712], [7.975, 7.126, 19.7], [2.64, 3.146, 21.988], [4.388, 2.826, 23.807], [4.484, 8.566, 18.489], [7.885, 0.387, 23.757], [9.628, 0.427, 21.798], [7.506, 9.083, 16.006], [2.248, 6.862, 14.537], [0.892, 2.825, 23.806], [2.635, 0.422, 21.796], [2.581, 5.813, 19.65], [5.434, 5.922, 15.828], [4.343, 7.03, 19.842], [4.507, 3.242, 18.612], [1.047, 1.849, 19.534], [2.69, 9.725, 18.435], [9.675, 7.347, 17.751], [0.89, 9.513, 22.28], [9.639, 8.401, 21.993], [6.135, 0.426, 21.797], [0.887, 0.384, 23.75], [4.39, 4.264, 22.28], [2.636, 5.672, 21.796], [9.537, 2.072, 17.991], [4.063, 8.665, 16.476], [6.14, 6.927, 23.382], [6.134, 5.675, 21.795], [6.173, 6.026, 19.676], [10.14, 10.165, 14.754], [6.149, 7.379, 18.083], [4.39, 0.384, 23.753], [0.793, 4.622, 15.934], [6.141, 8.4, 21.994], [4.463, 9.838, 20.179], [9.628, 5.676, 21.796], [7.84, 3.368, 18.362], [9.638, 0.746, 19.685], [9.64, 3.151, 21.993], [2.64, 1.677, 23.38], [0.901, 8.578, 18.393], [4.39, 5.633, 23.752], [1.211, 1.673, 16.647], [6.212, 2.133, 18.134], [0.908, 4.517, 20.062], [3.522, 6.624, 16.142], [2.505, 7.126, 17.996], [7.856, 4.398, 16.357], [1.352, 8.859, 14.295], [6.057, 4.599, 18.297], [10.26, 0.616, 16.499], [9.635, 9.983, 18.019], [9.51, 5.797, 16.225], [6.791, 9.737, 14.455], [0.843, 7.086, 19.857], [1.474, 5.102, 14.32], [9.752, 4.63, 18.124], [6.709, 5.09, 15.083], [9.203, 1.769, 15.462], [5.26, 0.289, 14.643], [7.934, 4.572, 20.067], [3.051, 0.134, 16.408], [5.818, 3.868, 14.059], [10.305, 1.601, 12.999], [3.22, 4.42, 14.638], [4.489, 1.905, 20.142], [7.907, 6.49, 14.504]]}, "structure_after_r2SCAN": {"cell_angstrom": [10.5, 10.5, 29.0], "elements": "Si O O O O O O Si O Si O O Si O Si Si O O O O O O O Si O Si Si Si O Si O O Si O Si O O O Si Si O O O O O O Si Si O O O O O O Si Si O O O O O Si Si O O O O Si O Si O Si O Hf Hf O Hf Hf Hf O O Hf Hf O O Hf Hf O Hf O O O O O O O Hf O Hf Hf O O O Hf O O O O O O Hf O O Hf O O O Hf O O O Hf O O O Hf O Hf O O O O O O O Hf Hf O Hf Hf O O O O Lu O O Lu O Ti O Lu Ti O Ti O Ti O O O Lu O O O O O", "tags": "0001010101010001011001101010100111000001011010011110001100101100101111101222212122212212112121222111122122112211111112222221122111212121122121111111111111111111111111", "positions_angstrom": [[4.192, 7.309, 6.313], [10.113, 2.678, 6.989], [5.676, 0.878, 5.191], [4.354, 4.918, 12.136], [7.445, 2.252, 6.696], [6.673, 10.279, 17.999], [2.158, 2.069, 6.467], [5.934, 9.633, 11.395], [2.629, 6.923, 6.085], [0.529, 2.887, 11.992], [1.363, 6.406, 8.413], [2.376, 5.919, 10.733], [7.486, 5.762, 8.647], [6.693, 7.176, 8.534], [5.198, 10.013, 6.01], [8.4, 0.262, 9.848], [8.448, 8.192, 6.446], [7.782, 5.052, 10.071], [4.716, 0.12, 11.893], [10.499, 6.681, 6.046], [5.989, 3.708, 5.323], [3.67, 3.491, 10.103], [0.686, 8.118, 10.189], [3.377, 1.341, 7.263], [1.129, 9.484, 12.276], [1.363, 6.176, 6.786], [9.531, 1.023, 14.027], [5.959, 2.256, 6.073], [3.059, 10.722, 14.018], [1.162, 3.162, 7.149], [6.44, 9.789, 7.031], [8.729, 5.462, 12.452], [1.089, 6.574, 9.959], [9.679, 10.348, 10.755], [8.837, 1.728, 7.294], [5.156, 6.067, 5.953], [8.263, 9.516, 8.849], [6.666, 4.734, 7.693], [5.213, 7.354, 9.151], [9.271, 6.824, 13.163], [4.788, 8.552, 5.407], [4.237, 2.433, 13.122], [4.788, 5.928, 9.782], [4.737, 2.256, 7.173], [6.47, 8.96, 12.8], [1.644, 3.34, 8.705], [6.424, 5.077, 6.099], [4.384, 0.831, 13.304], [3.286, 4.738, 17.85], [1.215, 4.104, 12.849], [9.717, 3.389, 11.142], [8.926, 6.031, 7.964], [8.643, 1.626, 8.901], [3.774, 10.405, 6.679], [4.611, 3.979, 13.43], [9.112, 4.87, 10.982], [4.245, 7.67, 7.91], [7.83, 5.786, 5.598], [5.347, 8.533, 10.306], [1.404, 4.589, 6.462], [10.692, 6.62, 13.95], [10.464, 9.037, 11.327], [8.938, 6.659, 6.453], [8.978, 0.225, 6.681], [7.027, 0.167, 10.724], [2.813, 1.052, 8.76], [10.303, 5.759, 10.426], [2.492, 2.418, 9.705], [1.613, 2.14, 11.027], [3.755, 5.034, 10.649], [9.36, 8.081, 12.158], [8.029, 9.513, 7.239], [8.519, 2.319, 19.714], [10.231, 2.142, 23.142], [4.983, 9.976, 22.042], [1.484, 8.537, 23.566], [6.732, 2.141, 23.143], [1.417, 3.67, 17.754], [10.231, 7.392, 23.141], [8.524, 10.258, 19.791], [3.233, 8.859, 21.749], [8.481, 9.979, 22.045], [3.233, 7.389, 23.138], [4.878, 4.981, 19.929], [1.479, 6.096, 23.508], [1.482, 4.725, 22.04], [10.224, 6.384, 19.462], [8.477, 6.098, 23.515], [3.36, 1.142, 19.472], [1.373, 10.253, 19.864], [8.483, 3.291, 23.569], [8.095, 0.513, 13.534], [6.732, 3.611, 21.753], [1.686, 9.802, 16.278], [8.483, 8.54, 23.569], [4.982, 8.537, 23.567], [8.481, 4.728, 22.043], [3.982, 2.034, 17.646], [8.342, 9.023, 17.962], [6.789, 1.152, 19.472], [8.54, 7.551, 19.518], [3.232, 3.609, 21.748], [4.98, 3.288, 23.567], [5.092, 8.962, 18.231], [8.477, 0.849, 23.517], [10.22, 0.89, 21.558], [7.889, 9.338, 15.845], [2.61, 7.075, 14.375], [1.485, 3.287, 23.566], [3.228, 0.885, 21.556], [3.136, 6.212, 19.405], [5.855, 6.048, 15.726], [4.887, 7.45, 19.566], [5.069, 3.636, 18.358], [1.641, 2.267, 19.268], [3.273, 10.083, 18.189], [10.207, 7.726, 17.542], [1.483, 9.975, 22.041], [10.231, 8.863, 21.754], [6.727, 0.888, 21.557], [1.479, 0.846, 23.51], [4.982, 4.726, 22.04], [3.229, 6.134, 21.556], [10.114, 2.468, 17.774], [4.632, 8.942, 16.218], [6.732, 7.389, 23.142], [6.726, 6.138, 21.555], [6.732, 6.423, 19.452], [10.433, 10.33, 14.679], [6.742, 7.75, 17.87], [4.983, 0.846, 23.513], [1.2, 4.902, 15.786], [6.733, 8.862, 21.754], [5.047, 10.264, 19.93], [10.22, 6.138, 21.556], [8.401, 3.75, 18.163], [10.227, 1.181, 19.462], [10.232, 3.613, 21.754], [3.232, 2.14, 23.14], [1.468, 8.966, 18.191], [4.982, 6.095, 23.512], [1.718, 2.034, 16.377], [6.774, 2.514, 17.893], [1.472, 4.949, 19.813], [3.976, 6.907, 15.929], [2.968, 7.474, 17.739], [8.347, 4.658, 16.109], [1.668, 9.078, 14.16], [6.657, 4.972, 18.116], [10.768, 0.952, 16.308], [10.193, 10.363, 17.834], [9.922, 6.151, 16.035], [6.975, 9.872, 14.4], [1.401, 7.514, 19.665], [1.852, 5.3, 14.153], [10.255, 5.016, 17.913], [7.131, 5.307, 14.879], [9.464, 1.908, 15.386], [5.477, 0.554, 14.529], [8.517, 5.002, 19.861], [3.575, 0.474, 16.157], [6.163, 4.098, 13.871], [10.423, 1.762, 12.941], [3.572, 4.596, 14.543], [5.043, 2.334, 19.894], [8.265, 6.836, 14.463]]}, "run_times": ["melt and quench of 2 cells with the learned potential PET-MAD, 64 runs (166 atoms): 2,174 to 5,168 s each on 4 vCPUs (AMD EPYC, Intel Xeon).", "r²SCAN relaxation, 128 runs (166 atoms): 127 to 1,199 s each on 16 vCPUs (AMD EPYC, Intel Xeon).", "HSE06 single point, 3 runs (166 atoms): 508 to 997 s each on 16 vCPUs (AMD EPYC, Intel Xeon)."]}